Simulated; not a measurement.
{"material": "amorphous SiO₂/largely crystalline HfO₂ with an oxide layer of 50% Ba and 50% V", "family": "dipole layers between amorphous silica and largely crystalline hafnia", "design": {"dopant": "Ba", "codopant": "V", "share": 50}, "added_cations_1e14_per_cm2": {"Ba": 3.63, "V": 3.63}, "method": "Learned potentials made this structure. NEP89 quenched the two films, and PET-MAD relaxed them, and then, with every mass set to 25 u, melted the middle of the stack at 5000 K, held it at 3200 K for 4.5 ps, cooled it to 1400 K in 9 ps and then to 100 K, and relaxed it. r²SCAN at 500 eV (PAW, Γ point, dipole correction) then relaxed it for up to 12 steps, towards 0.12 eV/Å. Atoms tagged 0 stayed where the potentials put them, and those tagged 2 moved as one body. The undoped stacks' and crystalline oxides' values were calculated beforehand in the DFT code, with the same PAW files. A threshold shift is the vacuum step of a blank, which is the same stack with a layer of HfO₂, less this stack's.", "check_against_measurements": "This method missed its check: for six elements, differences between mean shifts were 0.32 V off, where 0.25 was allowed and predicting no change gives 0.44. That supports a large change's direction, and not its size. The other quantities are unchecked. No measured shift was compared for Ba. No measured shift was compared for V.", "limits": "There is no silicon channel, gate metal or fixed charge, and the layer was put at the interface by hand. The potentials have no explicit long-range electrostatics. PET-MAD's energies favour large dipoles more than r²SCAN's do, so it probably exaggerates differences between layers. The slab's free faces can set its gap. The melt's height is fixed by an assumed volume for each oxide, which the added thickness mostly repeats.", "note": "This is one small glass. Its step scatters from glass to glass by 0.6 to 1.2 V, depending on the layer, so only the mean of many is a prediction. A state's shares are as the DFT code divides it among the atoms, and another division would give other shares.", "zero_of_the_shifts": "The blank only adds HfO₂ to HfO₂, which should shift nothing, yet its vacuum step lies 0.26 ± 0.05 V from that of the stack with no layer, for an unknown cause. So the zero of these shifts is unsure by about that much, and those from the blank were mostly more negative than the measured ones.", "threshold_shift_of_all_cells_V": {"mean": -0.621, "standard_error": 0.083, "cells": 127, "mean_from_the_stack_with_no_layer": -0.362}, "left_out_of_the_mean_because": "the gap was under 0.2 eV", "r2SCAN": {"vacuum_step_hafnia_less_silica_eV": -1.941, "slab_gap_eV": 0.032, "highest_filled_state_shares": {"Si": 0.05, "O": 0.94, "Hf": 0.0, "Ba": 0.01, "V": 0.0}, "lowest_empty_state_shares": {"Si": 0.0, "O": 0.21, "Hf": 0.03, "Ba": 0.0, "V": 0.75}, "threshold_shift_V": -0.081, "largest_force_left_eV_per_angstrom": 1.335, "dopants": {"Ba": {"effective_coordination_number": 5.9, "oxygen_bond_angstrom": 2.723, "share_of_its_oxygens_on_Si": 0.58, "share_of_its_oxygens_on_Hf": 0.38}, "V": {"effective_coordination_number": 4.15, "oxygen_bond_angstrom": 1.76, "share_of_its_oxygens_on_Si": 0.32, "share_of_its_oxygens_on_Hf": 0.53}}, "Si_O_Si_bridges": 42, "oxygens_on_one_Si": 12, "O_O_bonds": 0}, "structure_from_the_learned_potentials": {"cell_angstrom": [10.5, 10.5, 30.0], "elements": "Si O Si O Si O Si Si O O O Si O Si O O O Si O O O O Si O Si O O O O Si O O O O O O Si Si Si Si Si O O O O O Si O O O O O O O O O Si O O O Si Si O O O Si O Si O O Si Si O O Hf Hf O O Hf O Hf O O O O Hf Hf O Hf O Hf O O Hf O O O O O Hf O Hf O O O O Hf O O O O Hf O O Hf O O Hf Hf O O Hf O Hf Hf O Hf O O O Hf O O O Hf O O O O O O Hf Hf O O O O O Ba Ba O O O V V O V O O V Ba O O O O Ba", "tags": "0101000011111101111111011001100100101110100001111000001000010100110100101212211221211221122211122111212111112212111122111222121212212212221212221111111111111111111111", "positions_angstrom": [[3.743, 9.258, 7.374], [5.44, 1.192, 10.874], [0.996, 9.025, 6.532], [4.109, 7.237, 14.817], [5.669, 6.847, 7.54], [3.729, 0.395, 7.587], [1.188, 6.043, 6.213], [9.689, 3.949, 5.981], [8.355, 9.881, 12.674], [1.641, 1.474, 14.253], [9.038, 4.105, 12.23], [10.491, 0.887, 9.706], [1.66, 8.472, 10.68], [1.192, 7.688, 11.993], [6.398, 7.084, 8.965], [1.554, 6.146, 11.918], [4.127, 9.91, 19.13], [7.96, 5.324, 12.649], [0.118, 4.494, 10.036], [9.765, 10.169, 10.445], [6.554, 4.717, 13.166], [1.834, 5.901, 14.897], [3.985, 4.706, 6.334], [10.311, 2.129, 10.755], [3.2, 0.992, 14.594], [5.349, 4.508, 5.408], [6.988, 3.467, 7.242], [8.191, 3.483, 9.752], [4.099, 0.664, 13.252], [10.188, 5.199, 8.647], [9.614, 4.097, 7.609], [0.346, 10.242, 15.654], [8.946, 6.193, 8.932], [3.477, 3.138, 6.573], [6.05, 8.616, 17.456], [4.702, 2.614, 8.654], [5.018, 4.397, 13.449], [9.058, 9.134, 11.442], [6.083, 2.002, 9.612], [4.295, 1.884, 7.27], [9.487, 3.523, 10.808], [2.595, 9.152, 6.224], [4.532, 5.652, 7.584], [8.241, 4.316, 5.276], [0.747, 9.041, 8.143], [10.122, 8.115, 12.169], [5.294, 1.502, 12.506], [8.091, 8.332, 10.437], [8.464, 6.244, 13.836], [8.18, 1.117, 6.238], [0.695, 7.567, 5.866], [9.844, 1.242, 8.247], [0.072, 10.287, 6.044], [0.232, 5.026, 5.395], [1.573, 0.401, 9.618], [2.716, 5.594, 5.809], [6.854, 4.629, 6.091], [5.634, 1.477, 6.457], [7.288, 1.22, 8.649], [1.985, 8.16, 13.352], [9.772, 1.103, 6.596], [8.001, 0.443, 13.87], [5.046, 8.304, 7.037], [3.22, 8.6, 8.767], [7.57, 5.971, 11.187], [7.763, 6.859, 9.861], [6.85, 6.189, 6.6], [1.819, 9.291, 9.338], [0.929, 5.877, 7.824], [10.278, 2.436, 5.797], [0.223, 1.338, 15.121], [7.044, 1.832, 7.152], [4.722, 3.04, 12.56], [2.995, 2.993, 22.711], [5.218, 1.203, 19.155], [1.746, 6.485, 24.298], [5.85, 4.739, 24.721], [1.262, 3.384, 18.959], [2.755, 10.012, 20.618], [0.6, 4.736, 24.724], [1.747, 2.987, 24.298], [1.594, 1.175, 20.434], [8.245, 2.986, 22.712], [4.148, 1.243, 21.045], [1.71, 0.479, 17.858], [9.658, 8.235, 23.193], [6.997, 2.987, 24.298], [6.887, 4.794, 20.931], [2.648, 2.9, 20.583], [0.602, 8.236, 24.718], [4.409, 8.239, 23.193], [5.524, 9.989, 22.908], [5.553, 4.154, 17.411], [5.432, 4.632, 19.468], [4.079, 8.171, 21.062], [0.602, 1.237, 24.72], [8.244, 6.49, 22.711], [3.934, 2.924, 19.035], [9.451, 8.112, 20.936], [5.413, 8.115, 19.27], [3.043, 4.74, 24.67], [7.992, 6.472, 20.544], [0.272, 6.484, 22.908], [3.9, 2.114, 15.503], [6.938, 8.255, 20.615], [4.098, 6.45, 19.051], [8.378, 9.899, 20.582], [1.29, 6.084, 18.953], [0.274, 2.987, 22.907], [2.993, 9.986, 22.71], [1.651, 8.338, 20.191], [9.659, 4.735, 23.194], [1.482, 4.742, 20.988], [6.456, 2.721, 19.687], [10.383, 1.564, 18.465], [9.998, 10.034, 19.325], [8.294, 1.241, 24.669], [1.745, 9.986, 24.295], [10.452, 8.02, 18.936], [9.031, 1.304, 21.02], [6.584, 6.316, 18.972], [9.659, 1.238, 23.194], [5.851, 1.237, 24.723], [6.995, 6.488, 24.296], [8.15, 3.132, 20.642], [3.044, 8.237, 24.668], [2.752, 6.53, 20.543], [3.043, 1.239, 24.663], [8.946, 8.468, 17.462], [8.291, 4.738, 24.666], [4.409, 4.738, 23.194], [5.74, 1.33, 17.208], [8.294, 8.238, 24.67], [8.243, 9.989, 22.712], [7.6, 9.957, 17.199], [5.523, 2.988, 22.909], [2.994, 6.488, 22.711], [5.852, 8.24, 24.72], [4.756, 4.386, 15.025], [0.27, 9.986, 22.908], [9.453, 4.778, 21.091], [4.411, 1.237, 23.192], [6.997, 9.988, 24.299], [5.523, 6.489, 22.906], [6.93, 2.887, 15.437], [0.35, 2.285, 16.421], [6.905, 10.458, 19.298], [3.06, 10.112, 15.512], [2.483, 4.136, 16.735], [2.971, 4.791, 10.502], [8.778, 1.031, 17.554], [9.373, 1.331, 14.19], [1.323, 8.32, 17.266], [1.752, 9.844, 16.657], [0.275, 4.768, 19.668], [7.635, 10.077, 15.181], [5.561, 2.833, 16.23], [6.726, 1.273, 13.232], [3.966, 5.48, 12.796], [2.922, 6.648, 13.881], [6.402, 6.348, 16.078], [4.057, 4.727, 21.008], [9.422, 3.342, 19.093], [6.895, 3.241, 10.386], [9.426, 6.208, 19.098], [10.087, 7.671, 15.006]]}, "structure_after_r2SCAN": {"cell_angstrom": [10.5, 10.5, 30.0], "elements": "Si O Si O Si O Si Si O O O Si O Si O O O Si O O O O Si O Si O O O O Si O O O O O O Si Si Si Si Si O O O O O Si O O O O O O O O O Si O O O Si Si O O O Si O Si O O Si Si O O Hf Hf O O Hf O Hf O O O O Hf Hf O Hf O Hf O O Hf O O O O O Hf O Hf O O O O Hf O O O O Hf O O Hf O O Hf Hf O O Hf O Hf Hf O Hf O O O Hf O O O Hf O O O O O O Hf Hf O O O O O Ba Ba O O O V V O V O O V Ba O O O O Ba", "tags": "0101000011111101111111011001100100101110100001111000001000010100110100101212211221211221122211122111212111112212111122111222121212212212221212221111111111111111111111", "positions_angstrom": [[3.743, 9.258, 7.374], [5.59, 0.865, 10.705], [0.996, 9.025, 6.532], [4.146, 6.799, 14.495], [5.669, 6.847, 7.54], [3.729, 0.395, 7.587], [1.188, 6.043, 6.213], [9.689, 3.949, 5.981], [8.773, 9.38, 12.631], [1.887, 1.044, 14.042], [9.241, 4.227, 12.19], [10.572, 0.963, 9.682], [1.891, 8.891, 10.829], [1.501, 7.673, 11.77], [6.398, 7.084, 8.965], [2.249, 6.312, 11.554], [4.241, 9.447, 18.778], [7.946, 5.189, 12.52], [0.278, 4.606, 10.03], [9.95, 10.176, 10.457], [6.67, 4.383, 13.169], [1.857, 5.43, 14.479], [3.985, 4.706, 6.334], [10.552, 2.17, 10.763], [3.436, 0.489, 14.355], [5.349, 4.508, 5.408], [6.988, 3.467, 7.242], [8.418, 3.403, 9.795], [4.368, 0.109, 13.076], [10.188, 5.199, 8.647], [9.614, 4.097, 7.609], [0.524, 9.804, 15.405], [8.946, 6.193, 8.932], [3.477, 3.138, 6.573], [6.171, 8.216, 17.14], [4.702, 2.614, 8.654], [5.147, 3.915, 13.309], [9.33, 8.912, 11.217], [6.104, 2.105, 9.687], [4.295, 1.884, 7.27], [9.645, 3.554, 10.735], [2.595, 9.152, 6.224], [4.532, 5.652, 7.584], [8.241, 4.316, 5.276], [0.747, 9.041, 8.143], [10.382, 7.738, 11.646], [5.52, 1.018, 12.311], [8.226, 8.284, 10.289], [8.265, 6.186, 13.744], [8.18, 1.117, 6.238], [0.695, 7.567, 5.866], [9.844, 1.242, 8.247], [0.072, 10.287, 6.044], [0.232, 5.026, 5.395], [1.648, 0.517, 9.43], [2.716, 5.594, 5.809], [6.854, 4.629, 6.091], [5.634, 1.477, 6.457], [7.288, 1.22, 8.649], [1.913, 7.848, 13.32], [9.772, 1.103, 6.596], [8.278, 0.038, 13.632], [5.046, 8.304, 7.037], [3.22, 8.6, 8.767], [7.432, 5.97, 11.184], [7.752, 6.794, 9.841], [6.85, 6.189, 6.6], [1.868, 9.396, 9.311], [0.929, 5.877, 7.824], [10.278, 2.436, 5.797], [0.453, 0.896, 14.864], [7.044, 1.832, 7.152], [4.93, 2.456, 12.702], [3.095, 2.516, 22.321], [5.347, 0.73, 18.809], [1.846, 6.008, 23.907], [5.95, 4.263, 24.331], [1.469, 2.939, 18.609], [2.844, 9.556, 20.211], [0.7, 4.259, 24.334], [1.847, 2.511, 23.907], [1.714, 0.766, 20.052], [8.345, 2.51, 22.322], [4.239, 0.789, 20.667], [1.945, -0.05, 17.556], [9.758, 7.758, 22.803], [7.097, 2.511, 23.908], [7.064, 4.321, 20.523], [2.822, 2.479, 20.176], [0.702, 7.759, 24.328], [4.509, 7.763, 22.803], [5.624, 9.512, 22.518], [6.066, 3.62, 17.15], [5.617, 4.173, 19.088], [4.226, 7.699, 20.69], [0.702, 0.761, 24.33], [8.344, 6.014, 22.321], [4.124, 2.484, 18.61], [9.6, 7.618, 20.58], [5.586, 7.675, 18.945], [3.143, 4.264, 24.28], [8.149, 6.017, 20.15], [0.372, 6.007, 22.518], [4.105, 1.551, 15.37], [7.113, 7.785, 20.28], [4.278, 5.968, 18.677], [8.578, 9.432, 20.183], [1.47, 5.614, 18.592], [0.375, 2.511, 22.517], [3.093, 9.51, 22.32], [1.821, 7.837, 19.859], [9.759, 4.259, 22.804], [1.621, 4.285, 20.64], [6.576, 2.202, 19.436], [10.66, 1.081, 18.229], [10.343, 9.561, 19.122], [8.394, 0.764, 24.279], [1.846, 9.509, 23.905], [10.621, 7.558, 18.584], [9.206, 0.835, 20.659], [6.745, 5.892, 18.618], [9.76, 0.761, 22.804], [5.951, 0.761, 24.333], [7.095, 6.012, 23.906], [8.308, 2.638, 20.245], [3.144, 7.761, 24.278], [2.906, 6.054, 20.142], [3.143, 0.763, 24.273], [9.043, 8.118, 17.366], [8.391, 4.262, 24.276], [4.509, 4.262, 22.804], [6.042, 0.802, 16.915], [8.394, 7.762, 24.28], [8.343, 9.512, 22.322], [7.67, 9.614, 16.917], [5.623, 2.511, 22.519], [3.094, 6.011, 22.321], [5.952, 7.764, 24.33], [4.887, 3.877, 14.927], [0.37, 9.51, 22.518], [9.596, 4.309, 20.722], [4.511, 0.761, 22.802], [7.097, 9.511, 23.908], [5.623, 6.013, 22.516], [7.077, 2.304, 15.04], [0.539, 1.798, 16.199], [6.974, 9.97, 19.057], [3.212, 9.568, 15.208], [2.545, 3.653, 16.271], [3.634, 4.634, 10.169], [8.946, 0.528, 17.53], [9.606, 0.977, 13.97], [1.475, 7.799, 16.922], [1.926, 9.326, 16.341], [0.414, 4.311, 19.315], [7.884, 9.724, 14.97], [5.784, 2.361, 15.94], [7.003, 0.738, 12.926], [4.01, 4.891, 12.686], [2.961, 6.245, 13.533], [6.423, 6.017, 15.658], [4.204, 4.231, 20.629], [9.635, 2.899, 18.747], [6.024, 3.425, 10.54], [9.611, 5.708, 18.727], [10.164, 7.337, 14.644]]}, "run_times": ["melt and quench of 2 cells with the learned potential PET-MAD, 64 runs (166 atoms): 2,913 to 5,235 s each on 4 vCPUs (AMD EPYC, Intel Xeon).", "r²SCAN relaxation, 128 runs (166 atoms): 122 to 1,188 s each on 16 vCPUs (AMD EPYC, Intel Xeon).", "HSE06 single point, 4 runs (166 atoms): 581 to 1,053 s each on 16 vCPUs (AMD EPYC)."]}